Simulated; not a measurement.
{"material": "amorphous Hf₇₁Y₂₉ oxide", "family": "amorphous high-κ oxides", "design": {"base": "Hf", "second": "Y", "second_percent": 29, "third": null, "third_percent": 0, "fourth": null, "fourth_percent": 0, "nitrogen": 0}, "nominal_atomic_percent": {"Hf": 24.87, "O": 64.97, "Y": 10.16}, "method": "One cell of this glass, which learned potentials quenched from the melt and DFT then relaxed. One cell's values scatter about the glass's. Springs kept the hot anions from pairing. So fast a quench leaves more disorder than a real glass has, and the composition may really crystallise or unmix. VASP then calculated the cells in r²SCAN+rVV10 at one k-point, without spin. A cell counts as relaxed if no force is over 0.15 eV/Å. A learned potential proposes how the ions follow a strain or a field, and directions in which it slides are pinned. That can leave one cell's modulus a fifth too high. The moduli are Voigt's averages, an upper bound. Neighbours are counted within 1.32 times the cation's usual distance to its three nearest anions, and their means are over the cations. The mean bond length averages each kind of bond's median. The formation energy is from the elements' crystals and molecules, whose runs had their own cutoff and k-meshes, with no correction. The electrons' responses are plain r²SCAN's. The spectrum is of independent electrons on a finer mesh, with the empty bands raised by HSE06's shift. Tauc's line is fitted where α is 30,000 to 200,000 per cm, and no gap is given where it ends well below the cells' lowest transitions. The index is at 633 nm, from ε∞ in a finite field, with that spectrum's dispersion.", "check_against_measurements": {"summary": "Against measurements on dense films and bulk glasses of oxides and oxynitrides, this method's mean error, and its root-mean-square error in a change, were: density 1% low and 5% (45 cases); Young's modulus 18% low and 21% (29 cases); index 1% high and 3% (34 cases); dielectric constant κ 3% low and 37% (76 cases); Tauc gap 13% low and 23% (31 cases, and 1 with no value). Over amorphous materials of all sorts, they were 1% high and 2% for 50 bond lengths, and 1% high and 13% for 53 coordination numbers. No formation energy or thermal conductivity was compared.", "properties": {"density": {"bar": "met", "least_change_taken_as_resolved": "12%"}, "Young's modulus": {"bar": "missed, with an error in a change of 21% (23% among films), against a bar of 11% and 64% for predicting no change", "least_change_taken_as_resolved": "26%"}, "refractive index": {"bar": "missed, with an error in a change of 4.1% among films, against a bar of 3.5% and 19% for predicting no change", "least_change_taken_as_resolved": "7%"}, "dielectric constant κ": {"bar": "missed, with an error in a change of 37% (45% among films), against a bar of 15% and 90% for predicting no change", "least_change_taken_as_resolved": "57%"}, "Tauc gap": {"bar": "missed, with an error in a change of 23%, against a bar of 9% and 39% for predicting no change", "least_change_taken_as_resolved": "26%"}, "mean bond length": {"bar": "missed, with an error in a change of 2.7% among films, against a bar of 2% and 22% for predicting no change", "least_change_taken_as_resolved": "4%"}, "mean coordination number": {"bar": "missed, with an error in a change of 13% (15% among films), against a bar of 10% and 69% for predicting no change", "least_change_taken_as_resolved": "17%"}}}, "atoms_in_the_cell": {"Hf": 25, "O": 65, "Y": 10}, "density_g_per_cm3": 8.497, "youngs_modulus_gpa": 133.889, "mean_coordination": 6.6, "mean_bond_length_angstrom": 2.176, "formation_energy_ev_per_atom": -3.772, "static_dielectric_constant": 20.709, "refractive_index": 2.084, "tauc_gap_ev": 5.206, "bulk_modulus_gpa": 102.509, "shear_modulus_gpa": 52.206, "electronic_dielectric_constant": 4.216, "hse06_gap_between_levels_at_gamma_ev": 5.114, "failures": [], "structure_from_the_learned_potential": {"cubic_cell_side_angstrom": 10.799, "positions_angstrom": {"Hf": [[0.226, 3.42, 2.552], [7.8, 0.037, 7.074], [0.073, 10.505, 8.247], [4.698, 3.626, 0.443], [2.794, 1.335, 1.762], [2.966, 8.863, 2.621], [1.568, 1.236, 4.833], [7.761, 8.17, 2.51], [2.514, 9.894, 10.331], [4.863, 6.998, 0.704], [1.666, 6.4, 4.378], [0.064, 7.015, 1.459], [7.715, 4.462, 1.809], [4.66, 5.796, 8.57], [8.718, 5.781, 4.538], [2.861, 4.274, 6.388], [5.696, 0.38, 1.185], [7.911, 7.552, 7.216], [4.239, 1.608, 7.146], [5.557, 2.58, 3.97], [6.843, 4.527, 6.701], [10.737, 10.279, 1.656], [5.225, 9.401, 8.565], [9.446, 5.194, 9.851], [7.041, 2.721, 9.212]], "O": [[6.028, 10.178, 10.305], [7.216, 9.05, 8.393], [1.152, 7.947, 3.122], [3.363, 3.114, 8.159], [0.145, 3.674, 0.479], [3.787, 8.754, 0.659], [4.8, 5.111, 6.683], [7.105, 6.45, 5.629], [9.512, 8.58, 1.232], [9.699, 10.191, 3.446], [0.934, 5.115, 5.817], [7.335, 6.121, 3.038], [10.019, 10.427, 10.245], [6.79, 7.67, 0.792], [5.707, 4.992, 1.487], [3.291, 5.359, 4.639], [8.274, 4.042, 8.316], [1.666, 10.705, 2.948], [8.118, 1.021, 8.954], [0.056, 4.535, 8.494], [6.486, 0.963, 4.582], [4.763, 8.485, 6.823], [4.125, 2.752, 5.462], [8.672, 4.228, 5.809], [1.423, 9.072, 8.654], [1.292, 8.832, 0.88], [0.553, 6.25, 10.444], [2.797, 3.041, 0.521], [0.11, 1.662, 8.48], [9.11, 5.889, 0.962], [9.249, 4.244, 3.157], [6.123, 2.66, 7.366], [3.88, 6.966, 2.436], [2.601, 5.728, 7.984], [1.658, 2.571, 6.259], [8.913, 1.273, 6.101], [3.74, 5.475, 10.55], [3.454, 8.431, 4.524], [3.836, 0.477, 0.25], [10.063, 1.5, 1.837], [5.626, 4.239, 9.498], [6.262, 4.267, 4.642], [0.788, 10.57, 6.14], [9.184, 6.902, 8.803], [0.808, 5.419, 2.736], [6.662, 6.171, 8.041], [7.403, 10.22, 1.762], [3.51, 10.572, 8.473], [7.204, 2.644, 2.606], [3.407, 0.313, 5.654], [9.462, 9.468, 7.424], [9.46, 7.411, 3.548], [1.358, 0.587, 0.389], [8.29, 3.569, 10.779], [4.781, 7.603, 9.452], [6.136, 8.357, 3.596], [1.989, 2.565, 3.192], [4.623, 2.3, 2.186], [1.188, 7.76, 5.894], [5.764, 0.148, 7.191], [7.655, 9.262, 5.748], [10.609, 2.247, 4.374], [6.0, 2.072, 0.043], [4.305, 10.56, 2.713], [9.546, 6.946, 6.146]], "Y": [[5.391, 9.83, 4.945], [1.828, 4.399, 9.878], [10.272, 3.058, 6.728], [5.256, 6.363, 4.258], [9.954, 1.883, 10.442], [8.657, 1.309, 3.769], [2.679, 9.203, 6.55], [10.133, 8.949, 5.161], [0.467, 6.62, 7.665], [8.057, 9.32, 10.408]]}}, "structure_relaxed_by_dft": {"cubic_cell_side_angstrom": 10.769, "positions_angstrom": {"Hf": [[0.238, 3.418, 2.539], [7.757, 0.048, 7.039], [0.061, 10.495, 8.191], [4.678, 3.619, 0.429], [2.789, 1.342, 1.752], [2.96, 8.842, 2.625], [1.587, 1.23, 4.817], [7.737, 8.128, 2.489], [2.498, 9.867, 10.301], [4.834, 6.975, 0.701], [1.667, 6.404, 4.359], [0.064, 6.996, 1.452], [7.686, 4.444, 1.805], [4.64, 5.784, 8.537], [8.71, 5.746, 4.532], [2.85, 4.275, 6.353], [5.69, 0.377, 1.184], [7.882, 7.538, 7.19], [4.2, 1.605, 7.136], [5.547, 2.552, 3.958], [6.823, 4.508, 6.69], [10.706, 10.247, 1.653], [5.209, 9.387, 8.547], [9.412, 5.185, 9.827], [7.024, 2.708, 9.189]], "O": [[6.019, 10.142, 10.274], [7.186, 9.045, 8.35], [1.124, 7.963, 3.12], [3.371, 3.139, 8.171], [0.133, 3.689, 0.468], [3.782, 8.746, 0.679], [4.792, 5.096, 6.65], [7.094, 6.409, 5.618], [9.481, 8.552, 1.231], [9.674, 10.184, 3.438], [0.929, 5.088, 5.771], [7.319, 6.088, 3.042], [10.001, 10.4, 10.226], [6.764, 7.631, 0.772], [5.691, 4.987, 1.472], [3.28, 5.336, 4.617], [8.244, 4.048, 8.297], [1.673, 10.682, 2.951], [8.102, 0.998, 8.916], [0.046, 4.545, 8.451], [6.503, 0.966, 4.625], [4.762, 8.443, 6.799], [4.113, 2.733, 5.444], [8.638, 4.182, 5.785], [1.395, 9.048, 8.62], [1.285, 8.801, 0.871], [0.548, 6.241, 10.4], [2.775, 3.025, 0.516], [0.132, 1.68, 8.474], [9.077, 5.876, 0.971], [9.22, 4.199, 3.145], [6.106, 2.634, 7.346], [3.83, 6.935, 2.425], [2.587, 5.728, 7.938], [1.703, 2.538, 6.279], [8.952, 1.254, 6.111], [3.726, 5.452, 10.512], [3.432, 8.368, 4.519], [3.826, 0.466, 0.252], [10.066, 1.517, 1.85], [5.624, 4.23, 9.46], [6.242, 4.238, 4.625], [0.786, 10.546, 6.124], [9.14, 6.913, 8.805], [0.798, 5.42, 2.728], [6.628, 6.171, 8.034], [7.387, 10.175, 1.753], [3.479, 10.548, 8.444], [7.171, 2.61, 2.578], [3.399, 0.294, 5.625], [9.425, 9.424, 7.406], [9.433, 7.387, 3.54], [1.355, 0.586, 0.39], [8.263, 3.556, 10.75], [4.72, 7.6, 9.428], [6.102, 8.322, 3.567], [2.001, 2.572, 3.185], [4.61, 2.3, 2.166], [1.176, 7.74, 5.883], [5.721, 0.145, 7.167], [7.631, 9.225, 5.722], [10.617, 2.269, 4.387], [5.975, 2.06, 0.028], [4.308, 10.54, 2.728], [9.522, 6.91, 6.138]], "Y": [[5.378, 9.798, 4.931], [1.823, 4.363, 9.818], [10.272, 3.072, 6.709], [5.241, 6.34, 4.264], [9.932, 1.876, 10.42], [8.663, 1.347, 3.786], [2.674, 9.166, 6.54], [10.099, 8.925, 5.139], [0.46, 6.646, 7.685], [8.05, 9.274, 10.359]]}}, "run_times": ["melt and quench on the learned potential PET-MAD-S 1.6 (with VASP's single points, to correct its pressure), 5 runs (97 to 100 atoms): 4,051 to 10,720 s each on 4 vCPUs (AMD EPYC, Intel Xeon).", "r²SCAN+rVV10 relaxation in VASP, 6 runs (97 to 100 atoms): 378 to 1,095 s each on 16 vCPUs (AMD EPYC, Intel Xeon).", "r²SCAN response to a field in VASP, 4 runs (97 to 100 atoms): 958 to 2,003 s each on 16 vCPUs (AMD EPYC, Intel Xeon).", "r²SCAN+rVV10 force constants in VASP, 4 runs (97 to 100 atoms): 300 to 747 s each on 16 vCPUs (AMD EPYC).", "r²SCAN+rVV10 elastic constants in VASP, 6 runs (97 to 100 atoms): 852 to 1,423 s each on 16 vCPUs (AMD EPYC, Intel Xeon).", "HSE06 levels in VASP, 4 runs (97 to 100 atoms): 269 to 368 s each on 16 vCPUs (AMD EPYC).", "r²SCAN optical spectrum in VASP, 4 runs (97 to 100 atoms): 482 to 934 s each on 16 vCPUs (AMD EPYC, Intel Xeon).", "melt and quench on the learned potential PET-MAD-S 1.6 (97 atoms): 6,568 s on 4 vCPUs (AMD EPYC)."]}